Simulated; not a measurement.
{"formula": "RbKCd3O4", "space_group": "Cm", "property": "refractive index and optical absorption", "method": {"name": "r²SCAN by independent particles, moved to HSE06's gap, without excitons, local fields, phonons or spin–orbit coupling", "program": "dft", "known_error": "In our tests on 54 crystals with direct gaps over 1.2 eV, it missed the refractive index measured below the gap by 3% on average, while Abbe numbers were about a quarter too high, and absorption near the edge was often only half the measured."}, "notes": ["The onsets share the error of HSE06's gap. In our tests on 31 oxides and halides of Zn, Cd, Ga, In, Ge, Sn or Sb, HSE06's gap was nearly always narrower than the measured one, by 0.55 eV on average.", "The remaining notes are on the crystal's structure and ground state.", "The gap of an oxide of Zn, Cd, In or tetravalent Sn in r²SCAN is often half the real one."], "caution": "Some of these results are doubtful; see the notes after them.", "values": {"refractive_index_at_long_wavelengths": 2.0, "electronic_permittivity": 3.98, "refractive_index_at_589_nm": 2.25, "refractive_index_at_589_nm_by_polarisation": {"along b": 2.19, "nearly perpendicular to the bc plane": 2.25, "at 3° from c": 2.3}, "birefringence_at_long_wavelengths": 0.075, "birefringence_at_589_nm": 0.105, "abbe_number": null, "onset_of_direct_absorption_at_1_per_μm_eV": 1.78, "onset_above_band_gap_eV": 0.04, "onset_of_direct_absorption_at_10_per_μm_eV": 2.57, "direct_absorption_at_589_nm_per_μm": 5.7, "efficiency_of_an_ideal_solar_cell_0.5_μm_thick_by_direct_absorption_percent": 26.6}, "structure": {"cell": {"a": 12.614, "b": 3.731, "c": 9.218, "beta": 129.33}, "sites": [["Rb", "2a", 0, 0, 0], ["K", "2a", 0.353, 0, 0.5212], ["Cd", "2a", 0.1677, 0, 0.795], ["Cd", "2a", 0.5865, 0, 0.3858], ["Cd", "2a", 0.7886, 0, 0.1493], ["O", "2a", 0.1455, 0, 0.5449], ["O", "2a", 0.3699, 0, 0.1146], ["O", "2a", 0.6013, 0, 0.8419], ["O", "2a", 0.7022, 0, 0.2839]], "relaxed_in": "r²SCAN", "starting_structure": "a calculated one, made by putting other elements into a structure from the Materials Project or the Crystallography Open Database and relaxing it with the learned potential PET-OMat"}, "ground_state": {"method": "r²SCAN", "program": "dft", "energy_above_hull_meV_per_atom": 34, "magnetic_order": "none"}, "notes_on_the_results": {"notes": ["Every transition is moved up by 0.92 eV, which makes the least direct gap 1.74 eV, as in HSE06. That is also its band gap.", "The transition across r²SCAN's least direct gap, at Γ, is weak: its Kane energy 2|p|²/m is 0.72 eV, as a mean over polarisations. The first transition at that point whose mean Kane energy is 1 eV or more lies 0.13 eV higher.", "Some polarisation reaches 1 per μm at 1.74 eV, and at 2.06 eV all of them do, a spread of 0.32 eV. The first polarisation lies along b and the last at 59° from a, 90° apart.", "Up to 9 eV, the mean ε₂, smoothed by 0.1 eV, has a peak of 1.8 at 3.5 eV.", "Light of 589 nm lies above the direct gap, so the index there is the real part of a complex one, which we haven't tested and which can change fast with the wavelength. The mean index doesn't rise from 656 nm to 486, where it is 2.29 and 2.14, so it has no Abbe number.", "Sunlight (AM1.5G) offers 21.3 mA/cm² above the band gap of 1.74 eV, of which a film 500 nm thick on a mirror, with no reflection at its front, absorbs 20.0. With only the radiative loss of a perfect absorber with that gap, a film's efficiency would be 26.6%. That is as uncertain as the absorption near the edge.", "The shift exceeds the gap that it corrects, so the strength of the absorption near the edge is uncertain."]}, "run_times": {"this_property": ["HSE06 single point with band energies (9 atoms, 108 k-points, bands at 5 k-points): 36 s on 16 vCPUs (Intel Xeon).", "r²SCAN single point with independent-particle optics (9 atoms, 200 k-points, 100-point k-mesh for the optics, 85 bands, k·p interpolation between the k-points): 33 s on 4 vCPUs (AMD EPYC).", "r²SCAN single point with independent-particle optics (9 atoms, 200 k-points, 1 k-point for the optics, 13 empty bands): 46 s on 4 vCPUs (Intel Xeon).", "Together these used 15 vCPU-minutes."]}}